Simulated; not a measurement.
{"series": "Capture at the levels of B_Si–v_Ge in SiGe, ordered as zinc blende (the real alloy is random)", "what_changes": "the charge", "about": "These values are gathered from the members' own records, and the series may have further members that aren't given here. A pair of members is compared in the methods that have both. The methods disagree on it if two put it in opposite orders, each by more than any stated margin, and it's otherwise too close to tell if one is within that margin. Signs are counted likewise. A percentage is null where the mean size is within the margin. Agreement between methods doesn't show that they're right.", "quantities": [{"quantity": "the level above the valence band, in eV", "methods_and_checks": ["DFT, in supercells of 120 to 224 sites, with the screened hybrid HSE06, r²SCAN with 1/ε∞ of exact exchange (DD-r²SCAN), the middle-range hybrid HISS and plain r²SCAN. Each has its own band edges and its own curves, along the line between the two charges' minima. A small v is a vacancy. HSE06's levels passed their lab check, missing 55 measured ones, mostly in Si, Ge and GaN, by 0.13 eV on average (10% of the gap), while HISS's and r²SCAN's failed it. HSE06's differences within a host missed by 0.14 eV, nearly their own mean size, its only three in oxides were about 0.4 eV too shallow, and no gate oxide or silicon nitride was checked."], "members": [{"member": "(0/-1)", "note": "Its own record has further notes. The search for starts, in HSE06 or r²SCAN, met a state well under its own lowest B_Si–v_Ge(0), at this charge or another, in which the host had rearranged further or another defect had formed. That state wasn't taken as a start. The search for starts, in HSE06 or r²SCAN, met a state well under its own lowest B_Si–v_Ge(-1), at this charge or another, in which the host had rearranged further or another defect had formed. That state wasn't taken as a start.", "HSE06": 0.44, "DD-r²SCAN": 0.48, "HISS": 0.79, "r²SCAN": 0.27}, {"member": "(-1/-2)", "note": "Its own record has further notes. The search for starts, in HSE06 or r²SCAN, met a state well under its own lowest B_Si–v_Ge(-1), at this charge or another, in which the host had rearranged further or another defect had formed. That state wasn't taken as a start. The search for starts, in HSE06 or r²SCAN, met a state well under its own lowest B_Si–v_Ge(-2), at this charge or another, in which the host had rearranged further or another defect had formed. That state wasn't taken as a start.", "HSE06": 0.99, "DD-r²SCAN": 0.93, "HISS": 1.12, "r²SCAN": 0.77}], "agreement": {"margin": 0.03, "all methods": {"on_each_member's_sign": {"agree": 2, "disagree": 0}, "on_each_pair's_order": {"disagree": 0}}, "DD-r²SCAN against HSE06": {"on_each_member's_sign": {"agree": 2, "disagree": 0}, "on_each_pair's_order": {"disagree": 0}, "mean_difference": -0.01, "mean_absolute_difference_as_percent_of_the_mean_size": 7.0, "mean_absolute_difference_in_changes_between_members_as_percent_of_their_mean_size": 18.2}, "HISS against HSE06": {"on_each_member's_sign": {"agree": 2, "disagree": 0}, "on_each_pair's_order": {"disagree": 0}, "mean_difference": 0.24, "mean_absolute_difference_as_percent_of_the_mean_size": 33.6, "mean_absolute_difference_in_changes_between_members_as_percent_of_their_mean_size": 40.0}, "r²SCAN against HSE06": {"on_each_member's_sign": {"agree": 2, "disagree": 0}, "on_each_pair's_order": {"disagree": 0}, "mean_difference": -0.195, "mean_absolute_difference_as_percent_of_the_mean_size": 27.3, "mean_absolute_difference_in_changes_between_members_as_percent_of_their_mean_size": 9.1}}}, {"quantity": "the mean of the two charges' relaxation energies, in eV", "methods_and_checks": ["DFT, in supercells of 120 to 224 sites, with the screened hybrid HSE06, r²SCAN with 1/ε∞ of exact exchange (DD-r²SCAN), the middle-range hybrid HISS and plain r²SCAN. Each has its own band edges and its own curves, along the line between the two charges' minima. A small v is a vacancy. These missed their lab check: 20 in HSE06, mostly in GaN, were too large by 0.17 eV on average (53% of their mean), as an offset and not a factor, though changes within a host were good to 28%."], "members": [{"member": "(0/-1)", "note": "Its own record has further notes. r²SCAN's rests on an extended curve.", "HSE06": 0.27, "DD-r²SCAN": 0.28, "HISS": 0.36, "r²SCAN": 0.22}, {"member": "(-1/-2)", "note": "Its own record has further notes.", "HSE06": 0.19, "DD-r²SCAN": 0.18, "HISS": 0.22}], "agreement": {"margin": 0.03, "all methods": {"on_each_member's_sign": {"agree": 2, "disagree": 0}, "on_each_pair's_order": {"disagree": 0}}, "DD-r²SCAN against HSE06": {"on_each_member's_sign": {"agree": 2, "disagree": 0}, "on_each_pair's_order": {"disagree": 0}, "mean_difference": 0.0, "mean_absolute_difference_as_percent_of_the_mean_size": 4.3, "mean_absolute_difference_in_changes_between_members_as_percent_of_their_mean_size": 25.0}, "HISS against HSE06": {"on_each_member's_sign": {"agree": 2, "disagree": 0}, "on_each_pair's_order": {"disagree": 0}, "mean_difference": 0.06, "mean_absolute_difference_as_percent_of_the_mean_size": 26.1, "mean_absolute_difference_in_changes_between_members_as_percent_of_their_mean_size": 75.0}}}, {"quantity": "the classical barrier to capturing an electron, in eV, where the level is in the gap and the curves give one under 2.5", "methods_and_checks": ["DFT, in supercells of 120 to 224 sites, with the screened hybrid HSE06, r²SCAN with 1/ε∞ of exact exchange (DD-r²SCAN), the middle-range hybrid HISS and plain r²SCAN. Each has its own band edges and its own curves, along the line between the two charges' minima. A small v is a vacancy. These missed their lab check: half of 16 in HSE06 were 0.12 to 2.3 eV where the measured activation energy is under 0.09, so a high one doesn't show that the real capture is slow."], "members": [{"member": "(0/-1)", "note": "Its own record has further notes. HSE06's is not found, as too few points count. DD-r²SCAN's and r²SCAN's rest on an extended curve."}, {"member": "(-1/-2)", "note": "Its own record has further notes.", "HSE06": 0.01, "DD-r²SCAN": 0.0, "HISS": 0.0}]}]}